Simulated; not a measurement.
{"formula": "Sc2AgGa9", "space_group": "P4/mmm", "property": "orbital make-up of the electronic states", "method": {"name": "r²SCAN, with Löwdin's projections of the states", "program": "our DFT code", "known_error": "In our tests on 61 crystals, our DFT code and VASP agreed within 0.05 eV on a centre and 1 point on a share nine times in ten, but another choice of orbitals often changes a share by 10 to 60% of itself, and typically moves a centre by 0.1 eV, or by 0.3 for an early metal's d and 0.7 for a metal's p."}, "notes": ["Our DFT code projects the states on free atoms' orbitals, made orthogonal by Löwdin's method, and our own script averages over energy, so counts and shares are approximate.", "A shell's centre is the mean energy of the middle 80% of its filled states, over all its element's atoms, and its marks are the means around their 10% and 90% points. Its count includes its share of the bonds, so a formally empty shell has one too.", "Energies are from the Fermi level, and states are counted down to −12 eV, or −17 for Sc 3d, Ga 4s and Ga 4p. A shell may have gaps between its marks, so its centre is a mean and needn't be a level. Weight in a distant band can pull a mark far out, and the centre too.", "Densities of states are of both spins, and are converged to about 5%, except beside narrow peaks and in dips. Those at the Fermi level are averaged over about 0.1 eV, so beside a steep edge they take in its tail.", "The rest of the states lies in shells that aren't named, such as most elements' outer s, or in no orbital, as between the atoms. Most metals' empty p shells aren't projected on, so their neighbours' counts and shares take in part of that weight.", "The d shell of Sc is wide enough to take in part of the neighbours' states, so its weight in the filled states and at the Fermi level can be too high."], "values": {"filled_shells": {"Sc 3d": {"electrons_per_atom": 2.1, "centre_eV": -2.36, "lower_mark_eV": -6.3, "upper_mark_eV": -0.5}, "Ag 4d": {"electrons_per_atom": 9.7, "centre_eV": -5.74, "lower_mark_eV": -6.8, "upper_mark_eV": -4.1}, "Ga 4s": {"electrons_per_atom": 1.1, "centre_eV": -6.3, "lower_mark_eV": -10.2, "upper_mark_eV": -1.7}, "Ga 4p": {"electrons_per_atom": 2.0, "centre_eV": -4.14, "lower_mark_eV": -9.0, "upper_mark_eV": -1.0}}, "states_at_the_fermi_level_per_eV_per_atom": 0.35, "mean_states_per_eV_per_atom_in_ranges_from_the_fermi_level": {"−1.5 to 0 eV": 0.34, "−0.3 to 0 eV": 0.31, "0 to 0.3 eV": 0.41, "0 to 1.5 eV": 0.48}, "shares_at_the_fermi_level_percent": {"Ga 4p": 46, "Ga 4s": 25, "Sc 3d": 21, "Ag 4d": 2, "the rest": 5}, "states_at_the_fermi_level_per_eV_per_atom_of_its_element": {"Sc 3d": 0.45, "Ag 4d": 0.098, "Ga 4s": 0.12, "Ga 4p": 0.22}}, "structure": {"cell": {"a": 4.088, "c": 12.3}, "sites": [["Sc", "2g", 0, 0, 0.3334], ["Ag", "1a", 0, 0, 0], ["Ga", "1c", 0.5, 0.5, 0], ["Ga", "2e", 0, 0.5, 0.5], ["Ga", "2h", 0.5, 0.5, 0.3403], ["Ga", "4i", 0, 0.5, 0.1625]], "relaxed_in": "r²SCAN", "starting_structure": "a calculated one from the Alexandria database"}, "ground_state": {"method": "r²SCAN", "program": "our DFT code", "energy_above_hull_meV_per_atom": 76, "magnetic_order": "none"}, "notes_on_the_results": {"notes": ["Within 1.5 eV of the Fermi level the density of states, per eV and atom and averaged over about 0.1 eV, is highest (0.59) at +1.40 eV. Within 1.5 eV of the Fermi level it is lowest (0.24) at −0.50 eV."]}, "run_times": {"this_property": ["Our DFT code, r²SCAN single point with density of states (12 atoms, 243 k-points, 1,536-point k-mesh for the density of states): 22 s on 16 vCPUs (AMD EPYC)."]}}